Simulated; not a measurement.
{"formula": "V3AsSe3", "space_group": "P6_3/m", "property": "relaxed structure and formation energy", "method": {"name": "r²SCAN", "program": "dft", "known_error": "On magnetic metals in our tests, it missed measured formation enthalpies by 0.08 eV per atom and volumes by 2% on average. Its competing phases and elements may have used any of our builds. Put on one zero, their energies agreed within 0.13 meV per atom in nine of ten, but about one magnetic run in fifty ended in another state."}, "notes": ["The hull is built from a list of measured and predicted phases of these elements, in the same method. Most of those were relaxed by a learned potential and then loosely by DFT, which in a few left the potential's cell as it was.", "In our tests the cohesive energies of 22 transition metals missed by 0.4 eV per atom on average, and a compound carries its elements' errors in proportion.", "The states at the Fermi level are averaged over about 0.1 eV.", "Our list of phases has no other structure of this formula, so none was compared.", "r²SCAN can give a metal moments that are too large, or that the real one lacks, and can choose the wrong order.", "r²SCAN's large moments on V made several metals' volumes over 5% too large in our tests."], "caution": "Some of these results are doubtful; see the notes after them.", "structure": {"cell": {"a": 9.663, "c": 3.551}, "sites": [["V", "6h", 0.4939, 0.1334, 0.25], ["As", "2c", "1/3", "2/3", 0.25], ["Se", "6h", 0.3486, 0.3028, 0.25]], "relaxed_in": "r²SCAN", "before_relaxation": {"source": "a guess, made by putting other elements into a structure that a learned potential had relaxed, and scaling its cell", "space_group": "P6_3/m", "cell": {"a": 9.98, "c": 3.504}, "sites": [["V", "6h", 0.4921, 0.117, 0.25], ["As", "2c", "1/3", "2/3", 0.25], ["Se", "6h", 0.3395, 0.2841, 0.25]]}}, "values": {"formation_energy_eV_per_atom": -0.868, "energy_above_hull_meV_per_atom": 59, "cohesive_energy_eV_per_atom": 4.36, "band_gap_eV": 0.0, "states_at_fermi_level_per_eV_per_atom": 0.54, "unenhanced_sommerfeld_coefficient_mJ_per_K2_per_mol_of_atoms": 1.27, "density_g_per_cm3": 5.37, "volume_Å3_per_atom": 20.51, "magnetic_order": "antiferromagnetic", "kind_of_order_is_decided_in_this_method": true, "net_moment_μB_per_formula_unit": 0.0, "dimensions_of_bonding": 3, "is_polar": false, "nearest_neighbours_Å": {"V–Se": 2.5, "V–As": 2.54}, "neighbours": {"V": "4 Se (1 at 2.50, 2 at 2.52 and 1 at 2.64 Å), 2 As at 2.54 Å and 4 V (2 at 3.14 and 2 at 3.18 Å) [VSe₄As₂ octahedron, angles 83 to 101°]", "As": "6 V at 2.54 Å", "Se": "4 V (1 at 2.50, 2 at 2.52 and 1 at 2.64 Å)"}, "lowest_mixture_of_other_formulas": [{"formula": "V3Se4", "space_group": "C2/m", "share_of_atoms": 0.75, "formation_energy_eV_per_atom": -1.047, "structure_is_from": "the Materials Project"}, {"formula": "VAs", "space_group": "Cmcm", "share_of_atoms": 0.214, "formation_energy_eV_per_atom": -0.658, "structure_is_from": "the Materials Project"}, {"formula": "As", "share_of_atoms": 0.036}], "energy_above_that_mixture_meV_per_atom": 59}, "notes_on_the_results": {"notes": ["DFT reaches this structure both by itself and after a learned potential has taken the relaxation's first steps. No distortion of lower symmetry was looked for, except any that an order of spins or orbitals brings, so the crystal may be unstable against one.", "Through its 2 As and 4 Se, V shares faces with 2 V, edges with 4 V, and corners with 8 V (V–Se/As–V 128 to 138°).", "The formation energy is relative to bcc V, black As (not its usual form) and trigonal Se.", "A non-collinear magnetic order, of which none was calculated, is likely to be lower.", "In its magnetic order, a distortion strains the crystal by up to 0.8% and shifts atoms by up to 0.05 Å, which is averaged out in the structure that is given. Before that averaging, 2/3 of V has 4 Se at 2.49 to 2.65 Å and 1/3 has 4 Se at 2.49 to 2.62 Å."]}, "run_times": {"relaxation_and_ground_state": ["The learned potential PET-OMat, first guess at the structure, which DFT may not use (14 atoms): 8 s on 4 vCPUs (AMD EPYC).", "r²SCAN single point, 4 runs (14 atoms): from 15 s (176 k-points, light settings) to 24 s (63 k-points, spin-polarised) on 4 vCPUs (AMD EPYC), summing to 78 s.", "r²SCAN single point, 41 runs (spin-polarised): from 8 s (14 atoms, 192 k-points, light settings) to 86 s (28 atoms, 216 k-points, light settings) on 16 vCPUs (AMD EPYC), summing to 21 min.", "r²SCAN relaxation, 12 runs (spin-polarised): from 16 s (14 atoms, 176 k-points, 6 steps) to 1.8 min (14 atoms, 160 k-points, 7 steps) on 16 vCPUs (AMD EPYC), summing to 9.3 min.", "r²SCAN single point with band energies (28 atoms, 175 k-points, bands at 259 k-points, spin-polarised): 4.0 min on 16 vCPUs (AMD EPYC).", "Together these used 9.1 vCPU-hours."]}}